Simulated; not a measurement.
{"formula": "Zr8O3N", "space_group": "C2/m", "property": "orbital make-up of the electronic states", "method": {"name": "r²SCAN, with Löwdin's projections of the states", "program": "our DFT code", "known_error": "In our tests on 61 crystals, our DFT code and VASP agreed within 0.05 eV on a centre and 1 point on a share nine times in ten, but another choice of orbitals often changes a share by 10 to 60% of itself, and typically moves a centre by 0.1 eV, or by 0.3 for an early metal's d and 0.7 for a metal's p."}, "notes": ["Our DFT code projects the states on free atoms' orbitals, made orthogonal by Löwdin's method, and our own script averages over energy, so counts and shares are approximate.", "A shell's centre is the mean energy of the middle 80% of its filled states, over all its element's atoms, and its marks are the means around their 10% and 90% points. Its count includes its share of the bonds, so a formally empty shell has one too.", "What a shell has below the lowest energy that is counted, as in the 2s bands of N, O and F, is left out, so its count can be short.", "Energies are from the Fermi level, and states are counted down to −12 eV. A shell may have gaps between its marks, so its centre is a mean and needn't be a level. Weight in a distant band can pull a mark far out, and the centre too.", "Densities of states are of both spins, and are converged to about 5%, except beside narrow peaks and in dips. Those at the Fermi level are averaged over about 0.1 eV, so beside a steep edge they take in its tail.", "The rest of the states lies in shells that aren't named, such as most elements' outer s, or in no orbital, as between the atoms. Most metals' empty p shells aren't projected on, so their neighbours' counts and shares take in part of that weight."], "structure": {"cell": {"a": 10.375, "b": 6.577, "c": 7.695, "beta": 132.32}, "sites": [["Zr", "4i", 0.2101, 0, 0.672], ["Zr", "4i", 0.2961, 0, 0.3331], ["Zr", "8j", 0.043, 0.2539, 0.8349], ["O", "2a", 0, 0, 0], ["O", "4f", 0.25, 0.25, 0.5], ["N", "2b", 0, 0.5, 0]], "relaxed_in": "r²SCAN", "starting_structure": "a calculated one from the Alexandria database"}, "values": {"filled_shells": {"Zr 4d": {"electrons_per_atom": 2.8, "centre_eV": -1.9, "lower_mark_eV": -6.5, "upper_mark_eV": -0.4}, "O 2p": {"electrons_per_atom": 4.9, "centre_eV": -6.97, "lower_mark_eV": -7.4, "upper_mark_eV": -5.6}, "N 2p": {"electrons_per_atom": 4.1, "centre_eV": -5.14, "lower_mark_eV": -5.4, "upper_mark_eV": -3.5}}, "states_at_the_fermi_level_per_eV_per_atom": 0.27, "mean_states_per_eV_per_atom_in_ranges_from_the_fermi_level": {"−1.5 to 0 eV": 0.88, "−0.3 to 0 eV": 0.37, "0 to 0.3 eV": 0.27, "0 to 1.5 eV": 0.43}, "shares_at_the_fermi_level_percent": {"Zr 4d": 89, "O 2p": 3, "N 2p": 1, "the rest": 6}, "states_at_the_fermi_level_per_eV_per_atom_of_its_element": {"Zr 4d": 0.36, "O 2p": 0.035, "N 2p": 0.039}}, "ground_state": {"method": "r²SCAN", "program": "our DFT code", "energy_above_hull_meV_per_atom": 56, "magnetic_order": "none"}, "notes_on_the_results": {"notes": ["Within 1.5 eV of the Fermi level the density of states, per eV and atom and averaged over about 0.1 eV, is highest (1.30) at −1.10 eV. It stays above half of that from −1.58 to −0.28 eV. Within 1.5 eV of the Fermi level it is lowest (0.26) at +0.20 eV."]}, "run_times": {"this_property": ["Our DFT code, r²SCAN single point with density of states (12 atoms, 7×7×7 k-mesh, 13×13×13 k-mesh for the density of states): 45 s on 16 vCPUs (AMD EPYC)."]}}